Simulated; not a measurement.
{"formula": "Mg6Cu2In", "space_group": "Immm", "property": "orbital make-up of the electronic states", "method": {"name": "r²SCAN, with Löwdin's projections of the states", "program": "our DFT code", "known_error": "In our tests on 61 crystals, our DFT code and VASP agreed within 0.05 eV on a centre and 1 point on a share nine times in ten, but another choice of orbitals often changes a share by 10 to 60% of itself, and typically moves a centre by 0.1 eV, or by 0.3 for an early metal's d and 0.7 for a metal's p."}, "notes": ["Our DFT code projects the states on free atoms' orbitals, made orthogonal by Löwdin's method, and our own script averages over energy, so counts and shares are approximate.", "A shell's centre is the mean energy of the middle 80% of its filled states, over all its element's atoms, and its marks are the means around their 10% and 90% points. Its count includes its share of the bonds, so a formally empty shell has one too.", "Energies are from the Fermi level, and states are counted down to −12 eV, or −17 for In 5s and In 5p. A shell may have gaps between its marks, so its centre is a mean and needn't be a level. Weight in a distant band can pull a mark far out, and the centre too.", "Densities of states are of both spins, and are converged to about 5%, except beside narrow peaks and in dips. Those at the Fermi level are averaged over about 0.1 eV, so beside a steep edge they take in its tail.", "These states are calculated without spin–orbit coupling, which would split In 5p."], "caution": "Some of these results are doubtful; see the notes after them.", "structure": {"cell": {"a": 8.296, "b": 8.805, "c": 9.72}, "sites": [["Mg", "8l", 0, 0.1936, 0.1697], ["Mg", "8m", 0.2953, 0, 0.2484], ["Mg", "8n", 0.312, 0.2891, 0], ["Cu", "4e", 0.1619, 0, 0], ["Cu", "4i", 0, 0, 0.3761], ["In", "2b", 0, 0.5, 0.5], ["In", "2d", 0.5, 0, 0.5]], "relaxed_in": "r²SCAN", "starting_structure": "a calculated one from the Alexandria database"}, "values": {"filled_shells": {"Cu 3d": {"electrons_per_atom": 9.9, "centre_eV": -3.38, "lower_mark_eV": -3.9, "upper_mark_eV": -2.8}, "In 5s": {"electrons_per_atom": 1.7, "centre_eV": -5.96, "lower_mark_eV": -7.9, "upper_mark_eV": -2.0}, "In 5p": {"electrons_per_atom": 3.7, "centre_eV": -2.7, "lower_mark_eV": -5.2, "upper_mark_eV": -0.6}}, "states_at_the_fermi_level_per_eV_per_atom": 0.31, "mean_states_per_eV_per_atom_in_ranges_from_the_fermi_level": {"−1.5 to 0 eV": 0.36, "−0.3 to 0 eV": 0.31, "0 to 0.3 eV": 0.29, "0 to 1.5 eV": 0.35}, "shares_at_the_fermi_level_percent": {"In 5p": 17, "Cu 3d": 4, "In 5s": 3, "the rest": 77}, "states_at_the_fermi_level_per_eV_per_atom_of_its_element": {"Cu 3d": 0.05, "In 5s": 0.077, "In 5p": 0.47}}, "ground_state": {"method": "r²SCAN", "program": "our DFT code", "energy_above_hull_meV_per_atom": 22, "magnetic_order": "none"}, "notes_on_the_results": {"notes": ["Within 1.5 eV of the Fermi level the density of states, per eV and atom and averaged over about 0.1 eV, is highest (0.41) at +1.35 eV. Within 1.5 eV of the Fermi level it is lowest (0.29) at −0.10 eV.", "The rest of the states lies in shells that aren't named, such as most elements' outer s, or in no orbital, as between the atoms. At the Fermi level it is so large that the named shells are a poor description. Most metals' empty p shells aren't projected on, so their neighbours' counts and shares take in part of that weight."]}, "run_times": {"this_property": ["Our DFT code, r²SCAN single point with density of states (18 atoms, 6×6×6 k-mesh, 11×11×11 k-mesh for the density of states): 58 s on 16 vCPUs (AMD EPYC)."]}}